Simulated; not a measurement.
{"formula": "CsGdW2O8", "space_group": "P-3m1", "property": "refractive index and optical absorption", "method": {"name": "r²SCAN by independent particles, moved to HSE06's gap, without excitons, local fields, phonons or spin–orbit coupling", "program": "dft", "known_error": "We have no test on magnets, and in our tests on 54 other crystals with direct gaps over 1.2 eV, it missed the refractive index measured below the gap by 3% on average."}, "notes": ["In a magnet one shift for all transitions is crude, and those within an ion's own shell, which colour many such crystals, are missing. If p, d or f levels of W form a band edge, spin–orbit coupling mixes them, which can brighten a weak or forbidden transition, though not one that parity forbids. r²SCAN misplaces the f levels of Gd, so the transitions from or to them are unreliable.", "Spin–orbit coupling, which is left out, narrows the band gap by an estimated 0.10 eV, and may move the onsets by as much.", "The onsets share the error of HSE06's gap. In our tests on 35 oxides of early transition metals to which it gave over 4 eV, HSE06's gap was always wider than the measured one, mostly an edge of absorption, by 1.0 eV on average.", "The remaining notes are on the crystal's structure and ground state.", "In a wide-gap oxide of Ti, V, Nb, Ta, Mo or W, the gap in r²SCAN is typically 0 to 15% below the measured edge of absorption, by our tests.", "r²SCAN can choose the wrong magnetic order, or give one to a crystal that really has none."], "caution": "The crystal's structure or ground state is in some doubt; see the notes after the results.", "structure": {"cell": {"a": 6.072, "c": 8.232}, "sites": [["Cs", "1a", 0, 0, 0], ["Gd", "1b", 0, 0, 0.5], ["W", "2d", "1/3", "2/3", 0.261], ["O", "2d", "1/3", "2/3", 0.0499], ["O", "6i", 0.172, 0.828, 0.3307]], "relaxed_in": "r²SCAN", "starting_structure": "a calculated one from the Open Quantum Materials Database"}, "values": {"refractive_index_at_long_wavelengths": 1.71, "electronic_permittivity": 2.93, "refractive_index_at_589_nm": 1.74, "refractive_index_at_589_nm_by_polarisation": {"across c": 1.73, "along c": 1.76}, "birefringence_at_long_wavelengths": 0.036, "birefringence_at_589_nm": 0.037, "abbe_number": 39, "onset_of_direct_absorption_at_1_per_μm_eV": 6.23, "onset_above_band_gap_eV": 0.11, "onset_of_direct_absorption_at_10_per_μm_eV": 6.42, "direct_absorption_at_589_nm_per_μm": 0, "efficiency_of_an_ideal_solar_cell_0.5_μm_thick_by_direct_absorption_percent": 0.0}, "ground_state": {"method": "r²SCAN", "program": "dft", "energy_above_hull_meV_per_atom": 32, "magnetic_order": "ferromagnetic", "kind_of_order_is_decided_in_this_method": false}, "notes_on_the_results": {"notes": ["Every transition is moved up by 1.10 eV, which makes the least direct gap 6.21 eV, as in HSE06. The band gap in HSE06 is 6.12 eV, and without phonons nothing is absorbed between the two.", "The transition across r²SCAN's least direct gap, at Γ, is weak: its Kane energy 2|p|²/m is 0.99 eV, as a mean over polarisations (0.40 across c and 2.2 along c). Several states lie at each end, and the Kane energy is summed over those at one end. The first transition at that point whose mean Kane energy is 1 eV or more lies 0.13 eV higher.", "The polarisations' onsets lie close together: their spread, from where one reaches 1 per μm to where all do, is 0.05 eV.", "Up to 13 eV, the mean ε₂, smoothed by 0.1 eV, has peaks of 4.4 at 7.2 eV, 3.0 at 8.9 eV, 3.7 at 10.9 eV and 2.4 at 12.5 eV.", "The remaining notes are on the crystal's structure and ground state.", "The crystal lies 32 meV per atom above another structure of this formula, one from the Materials Project in space group C2/c.", "The magnetic order is undecided, since the lowest states are too close to rank with confidence.", "The gap depends on the order: in r²SCAN and on the same k-points, another state, with opposed spins and no net moment, has a gap that is 0.08 eV wider."]}, "run_times": {"this_property": ["HSE06 single point with band energies (12 atoms, 18 k-points, bands at 2 k-points, spin-polarised): 14 s on 16 vCPUs (AMD EPYC).", "r²SCAN single point with independent-particle optics (12 atoms, 144 k-points, 127 bands, k·p interpolation between the k-points, spin-polarised): 75 s on 4 vCPUs (AMD EPYC).", "r²SCAN single point with independent-particle optics (12 atoms, 144 k-points, 1 k-point for the optics, 51 empty bands, spin-polarised): 42 s on 4 vCPUs (AMD EPYC).", "Together these used 12 vCPU-minutes."]}}